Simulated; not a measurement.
{"formula": "Zr2S", "space_group": "Pnnm", "property": "electric field gradients and quadrupole couplings", "method": {"name": "r²SCAN", "program": "dft", "known_error": "In our tests on 74 crystals, 83 quadrupole couplings of various elements lay typically 10% from the measured ones, and within 25% four times in five, though small ones can be far off."}, "notes": ["The gradients are for atoms at rest. Vzz is the tensor's principal value of largest size. A coupling is the size of eQVzz/h, for the isotope's tabulated quadrupole moment Q (Stone, IAEA, INDC(NDS)-0833, 2021). A site's number counts its element's sites in the structure's order."], "caution": "Some of these results are doubtful; see the notes after them.", "structure": {"cell": {"a": 12.366, "b": 15.342, "c": 3.542}, "sites": [["Zr", "4g", 0.0336, 0.1096, 0], ["Zr", "4g", 0.0862, 0.5817, 0], ["Zr", "4g", 0.2979, 0.7042, 0], ["Zr", "4g", 0.3439, 0.4749, 0], ["Zr", "4g", 0.3744, 0.9191, 0], ["Zr", "4g", 0.4249, 0.2511, 0], ["S", "4g", 0.0774, 0.2907, 0], ["S", "4g", 0.1807, 0.8483, 0], ["S", "4g", 0.2532, 0.079, 0]], "relaxed_in": "r²SCAN", "starting_structure": "a calculated one from the Materials Project"}, "values": {"sites": {"Zr1": {"Vzz_1e21_V_per_m2": -11.9, "asymmetry": 0.43, "isotope": "91Zr", "quadrupole_coupling_size_MHz": 50.5, "highest_NQR_line_MHz": 14.7}, "Zr2": {"Vzz_1e21_V_per_m2": -7.34, "asymmetry": 0.64, "isotope": "91Zr", "quadrupole_coupling_size_MHz": 31.2, "highest_NQR_line_MHz": 8.76}, "Zr3": {"Vzz_1e21_V_per_m2": -6.59, "asymmetry": 0.55, "isotope": "91Zr", "quadrupole_coupling_size_MHz": 28.0, "highest_NQR_line_MHz": 7.99}, "Zr4": {"Vzz_1e21_V_per_m2": -4.5, "asymmetry": 0.28, "isotope": "91Zr", "quadrupole_coupling_size_MHz": 19.2, "highest_NQR_line_MHz": 5.66}, "Zr5": {"Vzz_1e21_V_per_m2": 6.75, "asymmetry": 0.28, "isotope": "91Zr", "quadrupole_coupling_size_MHz": 28.7, "highest_NQR_line_MHz": 8.49}, "Zr6": {"Vzz_1e21_V_per_m2": -3.23, "asymmetry": 0.04, "isotope": "91Zr", "quadrupole_coupling_size_MHz": 13.7, "highest_NQR_line_MHz": 4.12}, "S1": {"Vzz_1e21_V_per_m2": 2.16, "asymmetry": 0.6, "Vzz_axis": "at 90° to its shortest bond (to Zr)", "isotope": "33S", "quadrupole_coupling_size_MHz": 3.63, "highest_NQR_line_MHz": 1.92}, "S2": {"Vzz_1e21_V_per_m2": -1.55, "asymmetry": 0.01, "Vzz_axis": "along c", "isotope": "33S", "quadrupole_coupling_size_MHz": 2.6, "highest_NQR_line_MHz": 1.3}, "S3": {"Vzz_1e21_V_per_m2": 1.92, "asymmetry": 0.87, "Vzz_axis": "towards a neighbouring Zr", "isotope": "33S", "quadrupole_coupling_size_MHz": 3.22, "highest_NQR_line_MHz": 1.8}}}, "ground_state": {"method": "r²SCAN", "program": "dft", "energy_above_hull_meV_per_atom": 0, "magnetic_order": "none"}, "notes_on_the_results": {"notes": ["By Löwdin's projections, S1's p orbital along the axis of Vzz holds 1.50 electrons, and the two across it 1.53 each on average; S2's p orbital along the axis of Vzz holds 1.55 electrons, and the two across it 1.51 each on average; S3's p orbital along the axis of Vzz holds 1.48 electrons, and the two across it 1.50 each on average. These counts move charge from anions to cations, so they compare only between sites with like neighbours, and to about 0.03 electron. So small an imbalance says little about the gradient.", "At Zr1, Zr2, Zr3, Zr4, Zr5 and Zr6, a coarser mesh of k-points may change the gradient by up to a quarter, or by 0.04 × 10²¹ V/m² where it is small.", "Where the asymmetry is near 1, Vzz's sign and axis say little."]}, "run_times": {"this_property": ["r²SCAN single point with electric field gradients, 2 runs (36 atoms): 25 s (180 k-points) and 40 s (108 k-points) on 16 vCPUs (AMD EPYC).", "r²SCAN single point (36 atoms, 132 k-points): 60 s on 16 vCPUs (Intel Xeon).", "Together these used 33 vCPU-minutes."]}}